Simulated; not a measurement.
{"material": "amorphous SiO₂/largely crystalline HfO₂ with an oxide layer of 50% Al and 50% Ba", "family": "dipole layers between amorphous silica and largely crystalline hafnia", "design": {"dopant": "Ba", "codopant": "Al", "share": 50}, "added_cations_1e14_per_cm2": {"Al": 3.63, "Ba": 3.63}, "method": "Learned potentials made this structure. NEP89 quenched the two films, and PET-MAD relaxed them, and then, with every mass set to 25 u, melted the middle of the stack at 5000 K, held it at 3200 K for 4.5 ps, cooled it to 1400 K in 9 ps and then to 100 K, and relaxed it. r²SCAN at 500 eV (PAW, Γ point, dipole correction) then relaxed it for up to 12 steps, towards 0.12 eV/Å. Atoms tagged 0 stayed where the potentials put them, and those tagged 2 moved as one body. The undoped stacks' and crystalline oxides' values were calculated beforehand in the DFT code, with the same PAW files. A threshold shift is the vacuum step of a blank, which is the same stack with a layer of HfO₂, less this stack's.", "check_against_measurements": "This method missed its check: for six elements, differences between mean shifts were 0.32 V off, where 0.25 was allowed and predicting no change gives 0.44. That supports a large change's direction, and not its size. The other quantities are unchecked. Measured with Al alone, in other stacks: +40 mV for each 10¹⁴/cm² (Suarez-Segovia et al., IEEE Electron Device Letters), and +0.12 V for 0.56 nm of its oxide (Zheng et al., IEEE Transactions on Electron Devices, 2022). No measured shift was compared for Ba.", "limits": "There is no silicon channel, gate metal or fixed charge, and the layer was put at the interface by hand. The potentials have no explicit long-range electrostatics. PET-MAD's energies favour large dipoles more than r²SCAN's do, so it probably exaggerates differences between layers. The slab's free faces can set its gap. The melt's height is fixed by an assumed volume for each oxide, which the added thickness mostly repeats.", "note": "This is one small glass. Its step scatters from glass to glass by 0.6 to 1.2 V, depending on the layer, so only the mean of many is a prediction. A state's shares are as the DFT code divides it among the atoms, and another division would give other shares.", "zero_of_the_shifts": "The blank only adds HfO₂ to HfO₂, which should shift nothing, yet its vacuum step lies 0.26 ± 0.05 V from that of the stack with no layer, for an unknown cause. So the zero of these shifts is unsure by about that much, and those from the blank were mostly more negative than the measured ones.", "threshold_shift_of_all_cells_V": {"mean": -0.695, "standard_error": 0.081, "cells": 128, "mean_from_the_stack_with_no_layer": -0.43}, "r2SCAN": {"vacuum_step_hafnia_less_silica_eV": 0.189, "slab_gap_eV": 3.762, "highest_filled_state_shares": {"O": 0.95, "Si": 0.0, "Hf": 0.05, "Ba": 0.0, "Al": 0.0}, "lowest_empty_state_shares": {"O": 0.57, "Si": 0.08, "Hf": 0.03, "Ba": 0.3, "Al": 0.03}, "threshold_shift_V": -1.479, "largest_force_left_eV_per_angstrom": 0.071, "dopants": {"Al": {"effective_coordination_number": 3.87, "oxygen_bond_angstrom": 1.758, "share_of_its_oxygens_on_Si": 0.62, "share_of_its_oxygens_on_Hf": 0.23}, "Ba": {"effective_coordination_number": 4.82, "oxygen_bond_angstrom": 2.709, "share_of_its_oxygens_on_Si": 0.56, "share_of_its_oxygens_on_Hf": 0.5}}, "Si_O_Si_bridges": 42, "oxygens_on_one_Si": 12, "O_O_bonds": 0}, "structure_from_the_learned_potentials": {"cell_angstrom": [10.5, 10.5, 29.0], "elements": "O O O Si O Si Si Si Si O O O Si O O Si O O Si O Si O O Si O Si O Si O Si O O O O O Si O O Si O Si O O O O O O Si O O O O O O O Si O Si Si Si Si O Si O O O O O Si O O O O Hf O Hf Hf O O O O O O O O O Hf Hf O O O Hf O Hf O O O O Hf O Hf O O O Hf O Hf Hf O O O O Hf Hf Hf O Hf Hf O Hf O O O Hf Hf Hf O O O Hf O Hf O O O O O O O O Hf O O O O Ba O O O O O O Al Ba O Al Al Ba O Al O Ba", "tags": "101001111001011111000011000010001111110101010010000100011110101101010100221221221222211121211122222122112111212212211112111122121221112121111222111111111111111111", "positions_angstrom": [[3.246, 5.383, 9.717], [8.64, 5.703, 7.493], [2.008, 9.752, 9.179], [5.654, 4.928, 6.683], [6.681, 10.021, 8.793], [6.136, 1.068, 9.063], [2.801, 4.01, 15.179], [3.541, 6.357, 10.97], [1.765, 4.894, 9.18], [6.353, 4.644, 8.13], [8.553, 8.902, 7.375], [2.405, 5.579, 14.847], [1.719, 0.686, 8.474], [5.96, 8.404, 13.386], [10.046, 6.745, 11.606], [8.046, 10.135, 11.423], [4.767, 0.908, 9.912], [8.585, 0.742, 12.436], [2.967, 1.622, 5.905], [2.766, 3.223, 5.594], [8.082, 9.222, 8.872], [2.188, 3.916, 7.963], [8.095, 7.799, 9.768], [1.392, 2.656, 10.952], [8.873, 7.211, 5.346], [7.969, 4.474, 8.34], [9.904, 9.843, 5.334], [2.728, 4.519, 6.548], [0.206, 2.261, 12.0], [0.227, 0.651, 5.875], [0.451, 7.987, 6.715], [4.494, 1.259, 5.412], [8.186, 3.263, 12.209], [8.849, 10.209, 9.968], [8.012, 4.413, 9.958], [2.958, 8.459, 9.239], [1.347, 1.61, 9.727], [7.462, 6.506, 12.147], [8.563, 2.838, 5.952], [2.83, 2.715, 11.622], [8.208, 5.837, 5.922], [7.086, 2.025, 9.992], [2.876, 1.287, 7.499], [5.668, 3.725, 11.545], [8.455, 3.114, 7.566], [5.592, 3.574, 5.818], [3.941, 3.544, 14.094], [9.53, 8.482, 6.161], [0.432, 0.506, 7.491], [6.58, 5.996, 5.875], [1.726, 0.815, 5.213], [2.532, 7.607, 10.604], [4.114, 5.325, 6.809], [0.811, 6.047, 8.502], [7.326, 1.817, 5.537], [8.62, 7.354, 11.3], [3.147, 7.948, 13.523], [4.88, 10.013, 10.726], [5.99, 6.949, 12.664], [1.43, 6.865, 7.25], [7.135, 3.387, 10.94], [1.761, 5.754, 6.099], [9.264, 2.168, 12.754], [0.975, 4.121, 10.343], [8.563, 4.352, 5.266], [5.031, 6.896, 11.318], [5.712, 1.647, 7.65], [4.474, 8.887, 9.578], [5.797, 2.002, 6.08], [8.628, 8.796, 12.119], [2.737, 7.598, 7.88], [9.898, 2.016, 5.571], [8.216, 3.064, 21.974], [9.69, 10.063, 23.358], [1.348, 3.315, 15.067], [9.691, 3.063, 23.358], [1.852, 8.313, 22.255], [6.916, 8.322, 20.156], [0.485, 4.811, 23.726], [2.965, 6.563, 21.971], [9.446, 1.25, 19.56], [5.686, 6.565, 21.777], [8.544, 1.314, 23.787], [3.293, 4.813, 23.785], [8.214, 6.566, 21.975], [1.5, 3.111, 18.175], [5.884, 3.185, 19.614], [0.308, 8.919, 16.29], [0.485, 8.314, 23.729], [9.766, 4.947, 19.328], [5.685, 10.063, 21.778], [5.794, 9.868, 19.547], [2.288, 6.463, 18.381], [0.264, 6.693, 19.468], [0.439, 3.062, 21.77], [5.734, 1.313, 23.734], [2.968, 3.063, 21.97], [8.545, 8.315, 23.787], [4.439, 3.062, 23.361], [4.904, 5.021, 18.839], [7.103, 1.314, 22.262], [3.292, 1.314, 23.784], [5.331, 6.008, 13.839], [10.097, 7.91, 14.787], [7.104, 4.814, 22.261], [4.729, 7.964, 18.906], [2.833, 8.437, 18.422], [0.046, 9.979, 19.806], [0.436, 10.062, 21.772], [7.002, 4.799, 20.162], [0.437, 6.564, 21.772], [8.546, 4.816, 23.786], [0.301, 1.764, 15.82], [7.101, 8.315, 22.264], [1.854, 4.812, 22.255], [1.489, 1.321, 20.177], [2.975, 4.582, 18.537], [2.619, 1.322, 18.522], [1.69, 4.672, 20.169], [4.436, 10.063, 23.362], [9.603, 8.292, 19.895], [2.4, 1.299, 16.52], [3.974, 2.686, 19.17], [6.244, 6.566, 19.29], [1.853, 1.314, 22.255], [9.69, 6.564, 23.358], [6.897, 6.59, 17.461], [5.734, 4.812, 23.731], [6.875, 10.192, 17.9], [4.437, 6.562, 23.361], [5.689, 3.062, 21.777], [8.204, 1.26, 17.995], [1.688, 8.383, 20.114], [3.909, 10.308, 18.853], [3.292, 8.313, 23.783], [9.601, 2.518, 17.2], [0.485, 1.314, 23.726], [6.672, 1.269, 20.057], [0.049, 7.52, 17.628], [1.248, 10.093, 18.212], [0.136, 3.226, 19.628], [2.964, 10.064, 21.971], [8.213, 10.064, 21.974], [5.733, 8.313, 23.736], [2.456, 8.798, 16.432], [7.275, 8.628, 15.914], [9.401, 10.448, 16.64], [9.493, 2.319, 14.328], [4.29, 10.259, 14.817], [3.222, 5.405, 12.264], [6.435, 10.004, 11.305], [1.088, 10.463, 14.858], [3.552, 6.319, 13.82], [10.321, 5.518, 13.93], [6.851, 2.764, 17.883], [4.374, 9.215, 13.473], [2.765, 10.357, 15.579], [0.905, 9.07, 12.495], [3.897, 9.97, 11.967], [4.066, 3.682, 12.338], [3.548, 4.098, 16.609], [6.138, 4.502, 16.153]]}, "structure_after_r2SCAN": {"cell_angstrom": [10.5, 10.5, 29.0], "elements": "O O O Si O Si Si Si Si O O O Si O O Si O O Si O Si O O Si O Si O Si O Si O O O O O Si O O Si O Si O O O O O O Si O O O O O O O Si O Si Si Si Si O Si O O O O O Si O O O O Hf O Hf Hf O O O O O O O O O Hf Hf O O O Hf O Hf O O O O Hf O Hf O O O Hf O Hf Hf O O O O Hf Hf Hf O Hf Hf O Hf O O O Hf Hf Hf O O O Hf O Hf O O O O O O O O Hf O O O O Ba O O O O O O Al Ba O Al Al Ba O Al O Ba", "tags": "101001111001011111000011000010001111110101010010000100011110101101010100221221221222211121211122222122112111212212211112111122121221112121111222111111111111111111", "positions_angstrom": [[3.242, 5.362, 9.69], [8.64, 5.703, 7.493], [2.037, 9.758, 9.171], [5.654, 4.928, 6.683], [6.681, 10.021, 8.793], [6.132, 1.06, 9.064], [2.8, 3.814, 15.098], [3.537, 6.314, 10.954], [1.754, 4.888, 9.178], [6.353, 4.644, 8.13], [8.553, 8.902, 7.375], [2.408, 5.391, 14.792], [1.719, 0.686, 8.474], [5.969, 8.284, 13.337], [10.032, 6.656, 11.508], [8.064, 10.053, 11.421], [4.776, 0.879, 9.927], [8.627, 0.654, 12.418], [2.967, 1.622, 5.905], [2.766, 3.223, 5.594], [8.082, 9.222, 8.872], [2.188, 3.916, 7.963], [8.061, 7.781, 9.741], [1.367, 2.64, 10.932], [8.873, 7.211, 5.346], [7.969, 4.474, 8.34], [9.904, 9.843, 5.334], [2.728, 4.519, 6.548], [0.192, 2.261, 11.988], [0.227, 0.651, 5.875], [0.451, 7.987, 6.715], [4.494, 1.259, 5.412], [8.177, 3.182, 12.205], [8.867, 10.171, 9.968], [8.025, 4.391, 9.954], [2.972, 8.452, 9.24], [1.29, 1.607, 9.7], [7.46, 6.4, 12.093], [8.563, 2.838, 5.952], [2.821, 2.662, 11.558], [8.208, 5.837, 5.922], [7.101, 2.006, 9.97], [2.876, 1.287, 7.499], [5.676, 3.693, 11.5], [8.455, 3.114, 7.566], [5.592, 3.574, 5.818], [3.957, 3.406, 14.009], [9.53, 8.482, 6.161], [0.432, 0.506, 7.491], [6.58, 5.996, 5.875], [1.726, 0.815, 5.213], [2.546, 7.582, 10.589], [4.114, 5.325, 6.809], [0.811, 6.047, 8.502], [7.326, 1.817, 5.537], [8.602, 7.271, 11.252], [3.168, 7.809, 13.474], [4.903, 9.972, 10.723], [5.99, 6.834, 12.622], [1.43, 6.865, 7.25], [7.151, 3.355, 10.926], [1.761, 5.754, 6.099], [9.264, 2.091, 12.754], [0.962, 4.113, 10.335], [8.563, 4.352, 5.266], [5.042, 6.806, 11.269], [5.712, 1.647, 7.65], [4.496, 8.863, 9.558], [5.797, 2.002, 6.08], [8.617, 8.698, 12.097], [2.737, 7.598, 7.88], [9.898, 2.016, 5.571], [8.263, 2.762, 21.891], [9.737, 9.761, 23.276], [1.368, 3.092, 14.979], [9.739, 2.761, 23.276], [1.9, 8.011, 22.173], [6.953, 8.022, 20.064], [0.533, 4.509, 23.644], [3.013, 6.261, 21.888], [9.482, 0.955, 19.505], [5.734, 6.263, 21.694], [8.592, 1.013, 23.704], [3.34, 4.511, 23.702], [8.261, 6.264, 21.892], [1.514, 2.812, 18.095], [5.901, 2.893, 19.541], [0.334, 8.658, 16.24], [0.532, 8.012, 23.647], [9.814, 4.658, 19.25], [5.732, 9.762, 21.695], [5.82, 9.563, 19.478], [2.325, 6.173, 18.305], [0.319, 6.395, 19.383], [0.486, 2.761, 21.688], [5.781, 1.011, 23.651], [3.015, 2.762, 21.888], [8.592, 8.014, 23.705], [4.486, 2.76, 23.278], [4.934, 4.721, 18.738], [7.15, 1.013, 22.18], [3.339, 1.012, 23.701], [5.334, 5.877, 13.783], [10.124, 7.696, 14.684], [7.151, 4.512, 22.178], [4.765, 7.674, 18.824], [2.872, 8.146, 18.338], [0.09, 9.685, 19.737], [0.484, 9.76, 21.689], [7.028, 4.497, 20.072], [0.484, 6.262, 21.689], [8.593, 4.514, 23.704], [0.334, 1.548, 15.801], [7.148, 8.013, 22.181], [1.902, 4.51, 22.173], [1.529, 1.021, 20.099], [2.992, 4.282, 18.468], [2.652, 1.024, 18.46], [1.726, 4.373, 20.089], [4.484, 9.761, 23.279], [9.653, 7.997, 19.795], [2.403, 1.056, 16.462], [3.993, 2.402, 19.083], [6.268, 6.263, 19.219], [1.901, 1.012, 22.172], [9.737, 6.262, 23.276], [6.912, 6.292, 17.385], [5.781, 4.511, 23.648], [6.89, 9.898, 17.823], [4.484, 6.26, 23.278], [5.736, 2.761, 21.694], [8.205, 0.973, 17.964], [1.735, 8.099, 20.026], [3.948, 10.015, 18.759], [3.339, 8.011, 23.7], [9.605, 2.242, 17.17], [0.532, 1.012, 23.644], [6.727, 0.972, 19.958], [0.082, 7.221, 17.522], [1.279, 9.8, 18.123], [0.159, 2.93, 19.562], [3.012, 9.762, 21.889], [8.261, 9.762, 21.892], [5.78, 8.011, 23.654], [2.49, 8.536, 16.341], [7.331, 8.344, 15.892], [9.425, 10.173, 16.6], [9.491, 2.197, 14.323], [4.299, 10.101, 14.797], [3.212, 5.326, 12.22], [6.455, 9.971, 11.304], [1.092, 10.242, 14.804], [3.556, 6.183, 13.807], [10.389, 5.326, 13.809], [6.854, 2.471, 17.802], [4.386, 9.085, 13.442], [2.762, 10.12, 15.53], [0.862, 8.925, 12.522], [3.918, 9.883, 11.956], [4.072, 3.61, 12.27], [3.537, 3.853, 16.526], [6.104, 4.21, 16.11]]}, "run_times": ["melt and quench of 2 cells with the learned potential PET-MAD, 64 runs (162 atoms): 2,515 to 5,271 s each on 4 vCPUs (AMD EPYC, Intel Xeon).", "r²SCAN relaxation, 128 runs (162 atoms): 84 to 915 s each on 16 vCPUs (AMD EPYC, Intel Xeon).", "HSE06 single point, 4 runs (162 atoms): 379 to 1,149 s each on 16 vCPUs (AMD EPYC, Intel Xeon)."]}